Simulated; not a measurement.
{"formula": "La6UO12", "space_group": "R-3", "property": "Seebeck coefficient against doping and temperature", "of": {"carriers": "holes"}, "method": {"name": "Boltzmann equation at a constant relaxation time, on r²SCAN's bands with spin–orbit coupling", "program": "The DFT code and BoltzTraP2 26.3.1", "known_error": "In our only tests with gaps over 1 eV in r²SCAN, on three oxides and TiCoSb, whose gaps reach 2.2 eV, it fell short of all 14 measured coefficients, typically by a third."}, "notes": ["BoltzTraP2 interpolated the bands from 40 k-points that symmetry leaves distinct, and misses further points near the edges by about 3 meV.", "Each mass is that of one parabolic band with as many holes and the same conductivity or Seebeck coefficient.", "The values without an axis are for grains of all orientations side by side.", "While one sign of carrier conducts, the coefficient depends on how the relaxation time changes with energy, and not on its length. The second set of values has scattering in proportion to the density of states, which in doped crystals missed measurements by more, nearly always falling short, and sometimes had the wrong sign.", "Doping only moves the Fermi level in the static crystal's bands, which is crude at 10²¹ per cm³. Phonon drag and polarons are left out, and whether the crystal can be so doped or so heated isn't calculated.", "The remaining notes are on the crystal's structure and ground state.", "Where empty 5f levels set the gap, that in r²SCAN can be far narrower than a hybrid functional's, and we haven't tested it against measurement.", "With spin–orbit coupling a gap in r²SCAN is usually too narrow, so it needn't be nearer the real one than the gap without."], "caution": "Some of these results are doubtful; see the notes after them.", "values": {"net_doping_per_cm3": [1e+18, 1e+19, 1e+20, 1e+21], "seebeck_coefficient_microvolt_per_K": {"300 K": [806, 608, 409, 209], "600 K": [837, 639, 440, 239], "900 K": [854, 655, 456, 256]}, "seebeck_coefficient_with_scattering_by_density_of_states_microvolt_per_K": {"300 K": [814, 615, 417, 219], "600 K": [848, 650, 451, 251], "900 K": [863, 664, 466, 265]}, "seebeck_coefficient_by_axis_microvolt_per_K": {"a": {"300 K": [802, 603, 404, 205], "600 K": [833, 634, 436, 234], "900 K": [848, 650, 451, 250]}, "c": {"300 K": [831, 633, 434, 231], "600 K": [857, 659, 460, 259], "900 K": [875, 676, 478, 278]}}, "conductivity_over_relaxation_time_1e18_per_ohm_m_s": {"300 K": [0.0033, 0.033, 0.33, 3.1], "600 K": [0.0024, 0.024, 0.24, 2.3], "900 K": [0.0018, 0.018, 0.18, 1.7]}, "conductivity_over_relaxation_time_by_axis_1e18_per_ohm_m_s": {"a": {"300 K": [0.0042, 0.042, 0.42, 3.9], "600 K": [0.0029, 0.029, 0.29, 2.8], "900 K": [0.0022, 0.022, 0.22, 2.1]}, "c": {"300 K": [0.0015, 0.015, 0.16, 1.6], "600 K": [0.0013, 0.013, 0.13, 1.3], "900 K": [0.0011, 0.011, 0.11, 1.1]}}, "fermi_level_below_the_valence_band_top_eV": {"300 K": [-0.2, -0.14, -0.08, -0.02], "600 K": [-0.43, -0.31, -0.2, -0.07], "900 K": [-0.68, -0.5, -0.32, -0.14]}, "conductivity_mass_in_electron_masses": {"300 K": [8.5, 8.5, 8.6, 9.0], "600 K": [12, 12, 12, 12], "900 K": [15, 16, 16, 16]}, "seebeck_mass_in_electron_masses": {"300 K": [11, 11, 11, 10], "600 K": [7.2, 7.2, 7.1, 6.7], "900 K": [5.4, 5.4, 5.4, 5.1]}, "highest_power_factor_over_relaxation_time_1e10_W_per_m_K2_s": {"300 K": 14, "600 K": 13, "900 K": 11}, "doping_at_that_power_factor_per_cm3": {"300 K": 1e+21, "600 K": 1e+21, "900 K": 1e+21}, "seebeck_coefficient_at_that_power_factor_microvolt_per_K": {"300 K": 209, "600 K": 239, "900 K": 256}, "gap_of_these_bands_eV": 2.11}, "structure": {"cell": {"a": 10.479, "c": 9.994}, "sites": [["La", "18f", 0.0437, 0.2533, 0.6465], ["U", "3a", 0, 0, 0], ["O", "18f", 0.0351, 0.2255, 0.4025], ["O", "18f", 0.0404, 0.1892, 0.8934]], "relaxed_in": "r²SCAN", "starting_structure": "a calculated one from the Materials Project"}, "ground_state": {"method": "r²SCAN", "program": "dft", "energy_above_hull_meV_per_atom": 0, "magnetic_order": "none"}, "notes_on_the_results": {"notes": ["The holes are so heavy that they may hop rather than move in bands, which the calculation assumes.", "The bands have a gap of 2.11 eV, against a gap of 2.22 eV without spin–orbit coupling. r²SCAN puts empty f bands too low and filled ones too high, so these results would be unreliable if the narrow f bands of La and U lay near a band edge, which this calculation doesn't tell.", "Within 0.3 eV of their top, the valence bands have maxima at the zone-boundary point k = (0.5, 0.5, 0) (one valley), at the zone-boundary point k = (0.5, 0.5, 0) (3 valleys, 0.04 eV lower), at a point near k = (0.02, 0.43, 0.13) (6 valleys, 0.05 eV lower), at a point near k = (0.43, −0.22, 0.05) (one valley, 0.14 eV lower) and further off at other points. Here k is in the reciprocal axes of the conventional cell. Valleys with a barrier of under 15 meV between them count as one.", "The highest power factor is sought among the dopings of 10¹⁷ to 10²¹ per cm³ that give the coefficient the carriers' own sign, and leave the Fermi level within 0.5 eV of the gap. At 300, 600 and 900 K it is still rising at one of those limits."]}, "run_times": {"this_property": ["r²SCAN+SOC single point with band energies, 2 runs (19 atoms, 54 k-points): 16 s (bands at 30 k-points) and 37 s (bands at 50 k-points) on 16 vCPUs (AMD EPYC).", "BoltzTraP2, band interpolation and Boltzmann transport (19 atoms, 19 bands, 40 irreducible k-points): 5 s on 4 vCPUs (AMD EPYC).", "BoltzTraP2, band interpolation and search for valleys (19 atoms, 19 bands, 40 irreducible k-points): 2 s on 4 vCPUs (AMD EPYC).", "Together these used 15 vCPU-minutes."]}}